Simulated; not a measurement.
{"formula": "HfTiCo2Ir2Ga2", "space_group": "P-4m2", "property": "magnetocrystalline anisotropy and orbital moments", "method": {"name": "r²SCAN with spin–orbit coupling, in the projected form, by second variation, summed by tetrahedra, without the spins' canting", "program": "dft", "known_error": "On 20 ferromagnetic metals in our tests, given their measured structures and orders, it had the measured easy direction for 16 and the anisotropy constant within a factor of two for 10, but another order can reverse its sign. r²SCAN has no unique form for spins that can tilt. On 60 random magnets with small cells, in the DFT code but with smearing, older PAW data and coarser k-meshes, the spin–orbit part in its multicollinear form, which we trust less, differed from the projected form's by a median of 21%, and had the other sign for 6."}, "notes": ["These values belong to the calculated collinear order, which may well not be the real one, and another order would have others.", "In the calculated order, spins are opposed in all of the Co–Co pairs at 4.23 Å and in none at 4.30 Å. The real crystal's pattern can be another.", "With so heavy an element, second variation can be a third off a self-consistent result.", "The anisotropy is for 0 K, and includes the dipolar energy. We haven't tested the orbital moments against measurements.", "The remaining notes are on the crystal's structure and ground state.", "r²SCAN can give a metal moments that are too large, or that the real one lacks, and can choose the wrong order."], "values": {"anisotropy_constant_MJ_per_m3": -1.37, "anisotropy_energy_meV_per_magnetic_atom": -0.49, "easy_plane_at_right_angles_to": "c", "direction_is_clear_of_the_k_point_error": true, "orbital_moments_μB": {"spins along c": {"Co": 0.038, "Ir": 0.023}, "spins along a": {"Co": 0.037, "Ir": 0.007}}}, "structure": {"cell": {"a": 4.302, "c": 6.135}, "sites": [["Hf", "1a", 0, 0, 0], ["Ti", "1c", 0.5, 0.5, 0.5], ["Co", "2g", 0, 0.5, 0.2608], ["Ir", "2g", 0, 0.5, 0.7399], ["Ga", "1b", 0.5, 0.5, 0], ["Ga", "1d", 0, 0, 0.5]], "relaxed_in": "r²SCAN", "starting_structure": "a calculated one from the Open Quantum Materials Database"}, "ground_state": {"method": "r²SCAN", "program": "dft", "energy_above_hull_meV_per_atom": 0, "magnetic_order": "antiferromagnetic"}, "notes_on_the_results": {"notes": ["Spin–orbit coupling is added to the collinear state by second variation. In r²SCAN the spin moments within atomic spheres are Co ±1.48, Ir ±0.08 μB.", "The spins lie in the plane at right angles to c. Along c they cost 0.49 meV per magnetic atom more, so K = −1.37 MJ/m³, to within about 0.09 from the k-points and how they are summed.", "In meV per magnetic atom, the energy along a less that along c is made of −0.48 from spin–orbit coupling in second variation with smearing, +0.00 from removing the smearing and −0.01 from the dipolar fields between the atoms (without a sample's shape). Half the change in each element's spin–orbit energy is Hf −0.17, Ti −0.03, Co −0.03, Ir −0.13, Ga +0.03. That splits what two elements cause together equally between them, and would add up to the first part if second order were exact.", "Orbital moments are means over a site's atoms, projected on orthogonalised (Löwdin) atomic orbitals, in second variation, and positive where parallel to the atom's spin.", "The dipolar part is summed over the spin density of the run without spin–orbit coupling. It leaves out each atom's field on itself, taking an atom to be all the points that lie nearest to it.", "In its projected form, r²SCAN sees the spin density only along the direction that is being tested, so a tilt of the spins away from that direction has no exchange field. Symmetry lets the spins cant when they lie along some of these directions. The projected form leaves out the energy of that canting, which can exceed the whole anisotropy, and reverse its sign.", "The finest k-mesh has 11,664 points. The directions' energies are summed on it by tetrahedra, which have no smearing but converge more slowly with the k-mesh. The density, the spin and orbital moments and the elements' shares have a Gaussian smearing of 0.1 eV. The PAW data and the cutoff, of 627 eV, are the defaults of the DFT code."]}, "run_times": {"this_property": ["r²SCAN single point (8 atoms, 432 k-points, spin-polarised): 32 s on 8 vCPUs (Intel Xeon).", "NumPy and SciPy, dipolar sum over the spin density: 2 s on 8 vCPUs (Intel Xeon).", "r²SCAN single point with force-theorem magnetic anisotropy, continued from the converged state, 2 runs (8 atoms, 432 k-points, spin-polarised): 6.2 min (3,456-point k-mesh for the non-self-consistent bands) and 23 min (11,664-point k-mesh for the non-self-consistent bands) on 8 vCPUs (Intel Xeon).", "Together these used 4.0 vCPU-hours."]}}